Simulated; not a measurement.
{"material": "amorphous La₀.₇Y₀.₃O₁.₂₉N₀.₁₄ on SiGe₃", "family": "amorphous insulators on silicon, germanium and other cubic channels", "design": {"channel": "SiGe3", "host": "La", "guest": "Y", "share": 0.3, "nitrogen": 0.1}, "what": "one periodic stack of amorphous La₀.₇Y₀.₃O₁.₂₉N₀.₁₄ and SiGe₃(001), with two interfaces", "formula": "La32Y14Ge64N8O73Si24", "method": "A stack is periodic, with two abrupt interfaces on SiGe₃(001), and has no native oxide, interlayer, hydrogen or fixed charge. The insulator has just enough extra anions to take the electrons of the faces' cut bonds. The channel is an unstrained, ordered cell of eight atoms, and not a random alloy. The insulator was melted and quenched between the faces by the learned potential PET-MAD, with every mass set to 25 u, under restraints that keep the channel whole, its back bonds free of anions, the anions apart and the film unpolarised. Then r²SCAN relaxed it for up to about eight steps at one k-point, with the channel's inner planes held, and lined up the two sides by the potentials at their atoms. The insulator's edges are medians over 6 cells of the glass alone, which PET-MAD quenched and r²SCAN relaxed. They are from PBE0 with 1/ε∞ of exact exchange, in one snapshot of PET-MAD's zero-point and 300 K vibrations. The channel's edges are HSE06's at r²SCAN's lattice, with the valence edge raised as spin–orbit coupling raises r²SCAN's. The code is our DFT code, but for the channel's lattice and spin–orbit shift and the glass's ε∞, which are VASP's.", "check_against_measurements": {"summary": "This method failed its check, against internal photoemission from one group on 12 channels and photoemission from seven groups on silicon. Between channels, a change in the insulator's conduction edge over the channel's valence edge was 0.68 eV off (root mean square), where 0.5 was allowed and predicting no change gives 0.70. A change of insulator was 0.69 eV off for electrons, against 0.64, and 0.87 for holes, against 0.92. Without silica, both were about twice as far off as predicting no change. Against internal photoemission, the conduction edges of insulators other than silica lay 0.5 eV too low on silicon, on average, and 0.5 eV too high on germanium. Barriers for holes were 0.7 eV too high on average, and Al₂O₃'s and HfO₂'s on silicon 0.9 to 2.3 eV too high. Nine of the alloy channels weren't compared, SiGe among them. The channel's gap, which the barrier for electrons subtracts, is unchecked, as are the density, the permittivity and the bonds.", "properties": {}}, "caveats": ["The potential feels no long-range field, and it sets where the ions near the interface end up, and so the interface's dipole. Melting eight pairs again in r²SCAN moved their mean barriers by up to 0.7 eV, and the standard errors leave that out.", "A stack has a gap if r²SCAN gives it over 0.3 eV at its one k-point. The others are averaged in, and the mean is unsound if they are the majority.", "By our own rule, a cell is partly crystallised if its cations' strongest Bragg peak is over half a perfect crystal's. Glassy ones have 0.15 to 0.4 of it, and some lie between.", "The hybrid's gaps of these glasses can miss those of real films by about 2 eV either way. Silica's is 9.9 eV against a measured 8.9 (Afanas'ev and Stesmans, 2000)."], "this_stack": {"electron_barrier_ev": 2.126, "hole_barrier_ev": 0.7, "r2scan_gap_at_one_k_point_ev": 0.014}, "mean_of_all_stacks": {"electron_barrier_ev": 1.809, "hole_barrier_ev": 1.017, "percent_with_a_gap": 50.0}, "partly_crystallised": false, "strongest_bragg_peak_of_the_cations": 0.337, "mean_atom_of_the_channel_faces": {"bonds_to_insulator_anions": 1.812, "bonds_to_insulator_cations": 0.0, "bonds_along_the_face": 0.0, "share_with_under_four_bonds": 0.188}, "largest_force_left_ev_angstrom": 0.692, "quench_ps": 13.8, "structure_from_learned_potential": {"lattice_angstrom": [[11.229, 0.0, 0.0], [0.0, 11.229, 0.0], [0.0, 0.0, 34.096]], "sites_fractional": [["Ge", 0.0315, 0.0026, 0.4161], ["Ge", 0.2305, 0.2299, 0.4113], ["Ge", 0.0523, 0.5302, 0.4199], ["Ge", 0.2483, 0.7447, 0.398], ["Ge", 0.467, 0.9589, 0.4163], ["Ge", 0.7548, 0.2653, 0.4104], ["Ge", 0.521, 0.5286, 0.4158], ["Ge", 0.735, 0.7377, 0.4078], ["Ge", 0.3728, 0.1102, 0.3726], ["Ge", 0.3834, 0.6138, 0.3659], ["Ge", 0.874, 0.1128, 0.376], ["Ge", 0.8839, 0.6137, 0.3745], ["Si", 0.1268, 0.3792, 0.372], ["Si", 0.1243, 0.8817, 0.3648], ["Si", 0.6217, 0.3837, 0.3714], ["Si", 0.6139, 0.8741, 0.3693], ["Si", 0.2501, 0.0018, 0.3276], ["Si", 0.2482, 0.4933, 0.3292], ["Si", 0.745, 0.997, 0.3316], ["Si", 0.7529, 0.4996, 0.331], ["Ge", 0.9972, 0.2509, 0.3326], ["Ge", 0.9952, 0.7476, 0.3302], ["Ge", 0.4982, 0.2484, 0.3323], ["Ge", 0.5013, 0.7494, 0.3274], ["Ge", 0.1264, 0.1236, 0.2882], ["Ge", 0.3736, 0.3764, 0.2882], ["Ge", 0.1264, 0.6236, 0.2882], ["Ge", 0.3736, 0.8764, 0.2882], ["Ge", 0.6264, 0.1236, 0.2882], ["Ge", 0.8736, 0.3764, 0.2882], ["Ge", 0.6264, 0.6236, 0.2882], ["Ge", 0.8736, 0.8764, 0.2882], ["Ge", 0.0014, 0.9986, 0.2461], ["Ge", 0.2486, 0.2514, 0.2461], ["Ge", 0.0014, 0.4986, 0.2461], ["Ge", 0.2486, 0.7514, 0.2461], ["Ge", 0.5014, 0.9986, 0.2461], ["Ge", 0.7486, 0.2514, 0.2461], ["Ge", 0.5014, 0.4986, 0.2461], ["Ge", 0.7486, 0.7514, 0.2461], ["Ge", 0.3736, 0.1236, 0.2049], ["Ge", 0.3736, 0.6236, 0.2049], ["Ge", 0.8736, 0.1236, 0.2049], ["Ge", 0.8736, 0.6236, 0.2049], ["Si", 0.1264, 0.3764, 0.2049], ["Si", 0.1264, 0.8764, 0.2049], ["Si", 0.6264, 0.3764, 0.2049], ["Si", 0.6264, 0.8764, 0.2049], ["Si", 0.2486, 0.9986, 0.1647], ["Si", 0.2486, 0.4986, 0.1647], ["Si", 0.7486, 0.9986, 0.1647], ["Si", 0.7486, 0.4986, 0.1647], ["Ge", 0.0014, 0.2514, 0.1647], ["Ge", 0.0014, 0.7514, 0.1647], ["Ge", 0.5014, 0.2514, 0.1647], ["Ge", 0.5014, 0.7514, 0.1647], ["Ge", 0.1264, 0.1236, 0.1235], ["Ge", 0.3736, 0.3764, 0.1235], ["Ge", 0.1264, 0.6236, 0.1235], ["Ge", 0.3736, 0.8764, 0.1235], ["Ge", 0.6264, 0.1236, 0.1235], ["Ge", 0.8736, 0.3764, 0.1235], ["Ge", 0.6264, 0.6236, 0.1235], ["Ge", 0.8736, 0.8764, 0.1235], ["Ge", 0.0034, 0.9998, 0.082], ["Ge", 0.2549, 0.245, 0.0801], ["Ge", 0.0044, 0.5007, 0.0808], ["Ge", 0.2474, 0.751, 0.0826], ["Ge", 0.5016, 0.0042, 0.0785], ["Ge", 0.7452, 0.2527, 0.0812], ["Ge", 0.5038, 0.5016, 0.0822], ["Ge", 0.7502, 0.7486, 0.0789], ["Ge", 0.3845, 0.1335, 0.0332], ["Ge", 0.3704, 0.6228, 0.0431], ["Ge", 0.8803, 0.1297, 0.0419], ["Ge", 0.8825, 0.6236, 0.0367], ["Si", 0.1352, 0.378, 0.0424], ["Si", 0.134, 0.8808, 0.042], ["Si", 0.6293, 0.3858, 0.0404], ["Si", 0.6295, 0.8797, 0.0379], ["Si", 0.2668, 0.9817, 0.9991], ["Si", 0.2714, 0.4864, 0.0007], ["Si", 0.7828, 0.9831, 0.0016], ["Si", 0.7764, 0.4783, 0.9987], ["Ge", 0.0016, 0.2652, 0.0012], ["Ge", 0.0025, 0.7729, 0.9978], ["Ge", 0.4931, 0.3007, 0.9917], ["Ge", 0.4725, 0.7668, 0.0015], ["La", 0.1804, 0.3597, 0.5083], ["O", 0.0577, 0.0563, 0.6631], ["Y", 0.5085, 0.2302, 0.8894], ["O", 0.3411, 0.5408, 0.6945], ["Y", 0.3417, 0.7998, 0.5821], ["O", 0.6792, 0.8123, 0.8097], ["O", 0.0956, 0.7927, 0.5282], ["O", 0.6609, 0.3263, 0.7736], ["O", 0.2448, 0.3432, 0.8121], ["O", 0.5159, 0.7014, 0.9568], ["O", 0.1964, 0.0263, 0.9606], ["O", 0.0253, 0.9315, 0.4616], ["La", 0.1694, 0.817, 0.822], ["O", 0.1855, 0.5654, 0.9737], ["O", 0.2285, 0.5538, 0.5231], ["La", 0.336, 0.9521, 0.9057], ["Y", 0.3504, 0.1207, 0.5605], ["La", 0.6715, 0.8312, 0.9244], ["O", 0.8985, 0.8818, 0.7177], ["La", 0.1879, 0.2881, 0.9289], ["O", 0.0124, 0.4153, 0.55], ["O", 0.2816, 0.2937, 0.4536], ["O", 0.8814, 0.8832, 0.9868], ["O", 0.489, 0.5677, 0.7894], ["O", 0.0126, 0.4644, 0.4644], ["La", 0.9996, 0.974, 0.9165], ["O", 0.2294, 0.6603, 0.6002], ["La", 0.6601, 0.1812, 0.719], ["O", 0.0382, 0.4944, 0.7039], ["O", 0.189, 0.4616, 0.8949], ["O", 0.3188, 0.9902, 0.6119], ["N", 0.4583, 0.7239, 0.5337], ["La", 0.3445, 0.6945, 0.7407], ["La", 0.9718, 0.2303, 0.5813], ["O", 0.7047, 0.6006, 0.6245], ["O", 0.7243, 0.8855, 0.6059], ["La", 0.9743, 0.0293, 0.7581], ["N", 0.8662, 0.6515, 0.5362], ["O", 0.076, 0.2349, 0.754], ["O", 0.0581, 0.6662, 0.8628], ["La", 0.5194, 0.8959, 0.5051], ["O", 0.741, 0.0375, 0.9596], ["O", 0.9319, 0.0025, 0.5418], ["O", 0.0561, 0.7768, 0.9491], ["La", 0.1103, 0.1862, 0.8277], ["O", 0.5429, 0.934, 0.8852], ["N", 0.3613, 0.0307, 0.7011], ["La", 0.5419, 0.973, 0.6355], ["O", 0.3127, 0.749, 0.8811], ["O", 0.6392, 0.6626, 0.8868], ["O", 0.6672, 0.4413, 0.6873], ["La", 0.8074, 0.3251, 0.8224], ["O", 0.3766, 0.8391, 0.7945], ["La", 0.0133, 0.6943, 0.7349], ["O", 0.6143, 0.0288, 0.7656], ["O", 0.6319, 0.6346, 0.4306], ["La", 0.6763, 0.5293, 0.7502], ["O", 0.4743, 0.7768, 0.6276], ["Y", 0.0484, 0.6197, 0.5631], ["Y", 0.7459, 0.0326, 0.5611], ["La", 0.5005, 0.718, 0.8362], ["O", 0.1832, 0.7766, 0.7009], ["O", 0.7731, 0.3112, 0.4568], ["O", 0.7093, 0.8679, 0.5251], ["O", 0.4578, 0.4957, 0.4604], ["La", 0.1768, 0.539, 0.6508], ["O", 0.8054, 0.5358, 0.8068], ["La", 0.8618, 0.961, 0.6543], ["O", 0.3662, 0.3146, 0.5477], ["O", 0.7107, 0.209, 0.876], ["O", 0.3958, 0.266, 0.7426], ["O", 0.0001, 0.3575, 0.8335], ["La", 0.2008, 0.3994, 0.743], ["O", 0.5482, 0.2016, 0.654], ["La", 0.8283, 0.4474, 0.513], ["Y", 0.8551, 0.5394, 0.6606], ["Y", 0.1285, 0.4971, 0.8343], ["O", 0.1246, 0.1237, 0.4322], ["O", 0.4933, 0.1587, 0.8279], ["O", 0.3101, 0.9519, 0.5257], ["Y", 0.5566, 0.5189, 0.9258], ["O", 0.8518, 0.141, 0.7132], ["O", 0.3677, 0.8836, 0.9817], ["La", 0.2517, 0.7209, 0.4904], ["O", 0.5054, 0.4141, 0.8731], ["La", 0.698, 0.3186, 0.614], ["O", 0.8, 0.812, 0.4461], ["O", 0.874, 0.1177, 0.8103], ["La", 0.3839, 0.0442, 0.7696], ["N", 0.1797, 0.6046, 0.7781], ["O", 0.3266, 0.1674, 0.902], ["O", 0.6496, 0.5, 0.5495], ["La", 0.5327, 0.6007, 0.6602], ["O", 0.8724, 0.3707, 0.9878], ["N", 0.3713, 0.4021, 0.975], ["Y", 0.8888, 0.8209, 0.5024], ["O", 0.7968, 0.1212, 0.6168], ["O", 0.1548, 0.1651, 0.5444], ["La", 0.4581, 0.36, 0.8035], ["La", 0.7888, 0.2286, 0.9362], ["O", 0.5391, 0.0434, 0.5598], ["O", 0.8155, 0.6467, 0.7176], ["La", 0.0042, 0.2561, 0.6854], ["La", 0.459, 0.4951, 0.5273], ["O", 0.2076, 0.3201, 0.6716], ["Y", 0.174, 0.6485, 0.9151], ["N", 0.158, 0.6511, 0.4306], ["N", 0.5895, 0.2885, 0.949], ["O", 0.9977, 0.6209, 0.6264], ["Y", 0.3721, 0.2185, 0.6817], ["O", 0.0178, 0.1791, 0.9042], ["O", 0.7943, 0.2637, 0.553], ["O", 0.9754, 0.8148, 0.7945], ["O", 0.1517, 0.9558, 0.8748], ["O", 0.8293, 0.8851, 0.8856], ["La", 0.8497, 0.7121, 0.8393], ["La", 0.6963, 0.8415, 0.7371], ["Y", 0.6982, 0.6973, 0.5684], ["O", 0.173, 0.0174, 0.7909], ["O", 0.3512, 0.836, 0.43], ["O", 0.555, 0.7, 0.7177], ["N", 0.8885, 0.3531, 0.6355], ["Y", 0.1112, 0.9942, 0.5169], ["La", 0.676, 0.0259, 0.8306], ["O", 0.6735, 0.9747, 0.6864], ["Y", 0.2177, 0.9468, 0.6679], ["O", 0.7244, 0.5274, 0.9581]]}, "structure_after_r2scan": {"lattice_angstrom": [[11.229, 0.0, 0.0], [0.0, 11.229, 0.0], [0.0, 0.0, 34.096]], "sites_fractional": [["Ge", 0.0296, 0.0078, 0.4151], ["Ge", 0.2342, 0.2284, 0.4085], ["Ge", 0.0543, 0.524, 0.4189], ["Ge", 0.2412, 0.7443, 0.3983], ["Ge", 0.4567, 0.9567, 0.4205], ["Ge", 0.7475, 0.2623, 0.4068], ["Ge", 0.5062, 0.5328, 0.4139], ["Ge", 0.7245, 0.7431, 0.4095], ["Ge", 0.3751, 0.1051, 0.3706], ["Ge", 0.3768, 0.6187, 0.364], ["Ge", 0.8734, 0.1135, 0.3743], ["Ge", 0.879, 0.6184, 0.3754], ["Si", 0.1276, 0.377, 0.3694], ["Si", 0.1212, 0.883, 0.3652], ["Si", 0.6154, 0.3861, 0.3709], ["Si", 0.6088, 0.8806, 0.3696], ["Si", 0.2485, 0.9997, 0.3274], ["Si", 0.2471, 0.4939, 0.328], ["Si", 0.7439, 0.996, 0.3311], ["Si", 0.7513, 0.5007, 0.3313], ["Ge", 0.9972, 0.2497, 0.3314], ["Ge", 0.9945, 0.7474, 0.3304], ["Ge", 0.4971, 0.2475, 0.3315], ["Ge", 0.5022, 0.7518, 0.3274], ["Ge", 0.1264, 0.1236, 0.2882], ["Ge", 0.3736, 0.3764, 0.2882], ["Ge", 0.1264, 0.6236, 0.2882], ["Ge", 0.3736, 0.8764, 0.2882], ["Ge", 0.6264, 0.1236, 0.2882], ["Ge", 0.8736, 0.3764, 0.2882], ["Ge", 0.6264, 0.6236, 0.2882], ["Ge", 0.8736, 0.8764, 0.2882], ["Ge", 0.0014, 0.9986, 0.2461], ["Ge", 0.2486, 0.2514, 0.2461], ["Ge", 0.0014, 0.4986, 0.2461], ["Ge", 0.2486, 0.7514, 0.2461], ["Ge", 0.5014, 0.9986, 0.2461], ["Ge", 0.7486, 0.2514, 0.2461], ["Ge", 0.5014, 0.4986, 0.2461], ["Ge", 0.7486, 0.7514, 0.2461], ["Ge", 0.3736, 0.1236, 0.2049], ["Ge", 0.3736, 0.6236, 0.2049], ["Ge", 0.8736, 0.1236, 0.2049], ["Ge", 0.8736, 0.6236, 0.2049], ["Si", 0.1264, 0.3764, 0.2049], ["Si", 0.1264, 0.8764, 0.2049], ["Si", 0.6264, 0.3764, 0.2049], ["Si", 0.6264, 0.8764, 0.2049], ["Si", 0.2486, 0.9986, 0.1647], ["Si", 0.2486, 0.4986, 0.1647], ["Si", 0.7486, 0.9986, 0.1647], ["Si", 0.7486, 0.4986, 0.1647], ["Ge", 0.0014, 0.2514, 0.1647], ["Ge", 0.0014, 0.7514, 0.1647], ["Ge", 0.5014, 0.2514, 0.1647], ["Ge", 0.5014, 0.7514, 0.1647], ["Ge", 0.1264, 0.1236, 0.1235], ["Ge", 0.3736, 0.3764, 0.1235], ["Ge", 0.1264, 0.6236, 0.1235], ["Ge", 0.3736, 0.8764, 0.1235], ["Ge", 0.6264, 0.1236, 0.1235], ["Ge", 0.8736, 0.3764, 0.1235], ["Ge", 0.6264, 0.6236, 0.1235], ["Ge", 0.8736, 0.8764, 0.1235], ["Ge", 0.0062, 0.9965, 0.0831], ["Ge", 0.2527, 0.2451, 0.0808], ["Ge", 0.9986, 0.5013, 0.0807], ["Ge", 0.2502, 0.7474, 0.0827], ["Ge", 0.5001, 0.004, 0.08], ["Ge", 0.743, 0.2546, 0.0817], ["Ge", 0.5029, 0.5013, 0.0813], ["Ge", 0.7503, 0.7474, 0.0793], ["Ge", 0.3777, 0.1278, 0.0353], ["Ge", 0.3691, 0.6203, 0.0403], ["Ge", 0.8779, 0.1241, 0.0445], ["Ge", 0.8753, 0.6203, 0.0348], ["Si", 0.1345, 0.3803, 0.0433], ["Si", 0.1337, 0.8757, 0.0429], ["Si", 0.6196, 0.376, 0.0392], ["Si", 0.629, 0.8811, 0.0397], ["Si", 0.2668, 0.9758, 0.0007], ["Si", 0.2653, 0.4808, 0.9991], ["Si", 0.7821, 0.9829, 0.0037], ["Si", 0.7712, 0.4646, 0.9994], ["Ge", 0.9967, 0.2594, 0.0051], ["Ge", 0.9994, 0.7719, 0.9998], ["Ge", 0.4761, 0.2834, 0.9923], ["Ge", 0.4779, 0.7701, 0.0024], ["La", 0.1829, 0.329, 0.5054], ["O", 0.0584, 0.078, 0.6478], ["Y", 0.4808, 0.2582, 0.8893], ["O", 0.3531, 0.555, 0.6969], ["Y", 0.3601, 0.7882, 0.5822], ["O", 0.6753, 0.8326, 0.8094], ["O", 0.0863, 0.7603, 0.5197], ["O", 0.6631, 0.3499, 0.7792], ["O", 0.2445, 0.3796, 0.8081], ["O", 0.5319, 0.7107, 0.9579], ["O", 0.1976, 0.0205, 0.962], ["O", 0.0129, 0.9338, 0.4595], ["La", 0.1673, 0.8388, 0.8221], ["O", 0.1792, 0.5424, 0.9671], ["O", 0.2347, 0.5234, 0.5227], ["La", 0.3276, 0.9757, 0.9053], ["Y", 0.3579, 0.0898, 0.5525], ["La", 0.664, 0.8639, 0.9231], ["O", 0.9047, 0.9071, 0.7204], ["La", 0.1619, 0.3297, 0.9277], ["O", 0.0204, 0.3856, 0.5463], ["O", 0.2978, 0.2901, 0.449], ["O", 0.8819, 0.8841, 0.9899], ["O", 0.5021, 0.5879, 0.7912], ["O", 0.0165, 0.4425, 0.4602], ["La", 0.9975, 0.9866, 0.9228], ["O", 0.2204, 0.6692, 0.5935], ["La", 0.667, 0.2196, 0.7172], ["O", 0.031, 0.5138, 0.7017], ["O", 0.176, 0.4864, 0.8878], ["O", 0.324, 0.9824, 0.6061], ["N", 0.4868, 0.6889, 0.5391], ["La", 0.3436, 0.7184, 0.7387], ["La", 0.9792, 0.1998, 0.5799], ["O", 0.6964, 0.5625, 0.6231], ["O", 0.7154, 0.9009, 0.6141], ["La", 0.9716, 0.0602, 0.7621], ["N", 0.8652, 0.6158, 0.5314], ["O", 0.0802, 0.2551, 0.7489], ["O", 0.0534, 0.6885, 0.8624], ["La", 0.5441, 0.8527, 0.5035], ["O", 0.7458, 0.0392, 0.9617], ["O", 0.935, 0.9757, 0.544], ["O", 0.0526, 0.7749, 0.9514], ["La", 0.168, 0.2023, 0.8328], ["O", 0.5298, 0.9491, 0.8827], ["N", 0.3469, 0.0498, 0.6939], ["La", 0.5362, 0.9802, 0.6398], ["O", 0.3065, 0.7768, 0.8824], ["O", 0.653, 0.685, 0.8853], ["O", 0.6963, 0.4384, 0.6985], ["La", 0.8203, 0.3288, 0.825], ["O", 0.3727, 0.8565, 0.7928], ["La", 0.0074, 0.7172, 0.7352], ["O", 0.5908, 0.0526, 0.7642], ["O", 0.6178, 0.638, 0.4279], ["La", 0.6964, 0.5505, 0.7556], ["O", 0.4608, 0.7772, 0.6362], ["Y", 0.0498, 0.5895, 0.5595], ["Y", 0.7451, 0.0122, 0.5625], ["La", 0.4965, 0.7444, 0.8348], ["O", 0.1774, 0.7791, 0.6916], ["O", 0.7557, 0.2956, 0.4545], ["O", 0.7196, 0.8335, 0.533], ["O", 0.4338, 0.5193, 0.4584], ["La", 0.1776, 0.5807, 0.6529], ["O", 0.8596, 0.5473, 0.8078], ["La", 0.858, 0.9842, 0.658], ["O", 0.371, 0.2845, 0.5407], ["O", 0.6886, 0.2333, 0.8739], ["O", 0.4031, 0.2808, 0.7394], ["O", 0.0161, 0.3355, 0.8429], ["La", 0.2028, 0.423, 0.7406], ["O", 0.5488, 0.2267, 0.6513], ["La", 0.8381, 0.4125, 0.5093], ["Y", 0.8559, 0.5348, 0.6631], ["Y", 0.0941, 0.5153, 0.8294], ["O", 0.1239, 0.1288, 0.4296], ["O", 0.4559, 0.1798, 0.8285], ["O", 0.311, 0.9066, 0.5236], ["Y", 0.5725, 0.5509, 0.9207], ["O", 0.86, 0.16, 0.7097], ["O", 0.371, 0.8827, 0.983], ["La", 0.2621, 0.6937, 0.4922], ["O", 0.4977, 0.4425, 0.8752], ["La", 0.6969, 0.3214, 0.6053], ["O", 0.764, 0.8143, 0.4523], ["O", 0.8333, 0.1309, 0.8056], ["La", 0.3781, 0.0646, 0.7627], ["N", 0.1746, 0.6328, 0.7763], ["O", 0.2894, 0.2022, 0.8956], ["O", 0.6526, 0.4574, 0.5473], ["La", 0.5403, 0.6097, 0.6657], ["O", 0.8734, 0.3608, 0.9915], ["N", 0.3529, 0.3805, 0.9759], ["Y", 0.8871, 0.7937, 0.5028], ["O", 0.7946, 0.1304, 0.6147], ["O", 0.1608, 0.1349, 0.5381], ["La", 0.4592, 0.3846, 0.8011], ["La", 0.7634, 0.2383, 0.9355], ["O", 0.5433, 0.0148, 0.5517], ["O", 0.8138, 0.6674, 0.7137], ["La", 0.0192, 0.2679, 0.682], ["La", 0.4607, 0.4648, 0.5241], ["O", 0.2125, 0.3492, 0.6696], ["Y", 0.1707, 0.6635, 0.9126], ["N", 0.1542, 0.6462, 0.4299], ["N", 0.5598, 0.2416, 0.9498], ["O", 0.9924, 0.5967, 0.6209], ["Y", 0.372, 0.2417, 0.6779], ["O", 0.9849, 0.1946, 0.9258], ["O", 0.804, 0.2371, 0.5477], ["O", 0.9741, 0.8404, 0.796], ["O", 0.1441, 0.9867, 0.8761], ["O", 0.8329, 0.9002, 0.89], ["La", 0.8512, 0.7422, 0.8409], ["La", 0.6939, 0.8681, 0.739], ["Y", 0.6955, 0.6496, 0.565], ["O", 0.1749, 0.0382, 0.7915], ["O", 0.3461, 0.8302, 0.4295], ["O", 0.5603, 0.7197, 0.7211], ["N", 0.8952, 0.3531, 0.6304], ["Y", 0.1085, 0.9611, 0.5163], ["La", 0.6459, 0.0567, 0.8279], ["O", 0.6677, 0.0038, 0.6893], ["Y", 0.2123, 0.9583, 0.6595], ["O", 0.7223, 0.4851, 0.9553]]}, "definitions": "The barrier for holes is the channel's valence edge less the insulator's, and that for electrons is the insulator's conduction edge less the channel's. By our own rule, the glass's valence edge passes over one filled level for every 20 anions, which in oxides usually puts it 0.2 to 0.7 eV under the highest, and with nitrogen can put it further. Its conduction edge passes over up to as many empty levels that are spread over fewer than ten atoms.", "run_times": ["r²SCAN and HSE06 on the channel's crystal in our DFT code (8 atoms): 227 s on 16 vCPUs (AMD EPYC).", "melt, quench and vibrations of the glass with PET-MAD, 6 runs (97 atoms): 717 to 2,381 s each on 4 vCPUs (AMD EPYC, Intel Xeon).", "r²SCAN relaxation of the glass in our DFT code, 6 runs (97 atoms): 294 to 892 s each on 16 vCPUs (AMD EPYC, Intel Xeon).", "levels of the glass in our DFT code, once with HSE06 and twice with dielectric-dependent PBE0, 6 runs (97 atoms): 298 to 905 s each on 16 vCPUs (AMD EPYC, Intel Xeon).", "melt and quench of the insulator on the channel with PET-MAD, 10 runs (215 atoms): 1,024 to 1,356 s each on 16 vCPUs (AMD EPYC).", "r²SCAN relaxation of the stack in our DFT code, 10 runs (215 atoms): 287 to 851 s each on 16 vCPUs (AMD EPYC, Intel Xeon)."]}